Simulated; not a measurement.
{"material": "amorphous SiO₂/largely crystalline HfO₂ with an oxide layer of 75% Ti and 25% Sn", "family": "dipole layers between amorphous silica and largely crystalline hafnia", "design": {"dopant": "Sn", "codopant": "Ti", "share": 75}, "added_cations_1e14_per_cm2": {"Sn": 1.81, "Ti": 5.44}, "method": "Learned potentials made this structure. NEP89 quenched the two films, and PET-MAD relaxed them, and then, with every mass set to 25 u, melted the middle of the stack at 5000 K, held it at 3200 K for 4.5 ps, cooled it to 1400 K in 9 ps and then to 100 K, and relaxed it. r²SCAN at 500 eV (PAW, Γ point, dipole correction) then relaxed it for up to 12 steps, towards 0.12 eV/Å. Atoms tagged 0 stayed where the potentials put them, and those tagged 2 moved as one body. The undoped stacks' and crystalline oxides' values were calculated beforehand in the DFT code, with the same PAW files. A threshold shift is the vacuum step of a blank, which is the same stack with a layer of HfO₂, less this stack's.", "check_against_measurements": "This method missed its check: for six elements, differences between mean shifts were 0.32 V off, where 0.25 was allowed and predicting no change gives 0.44. That supports a large change's direction, and not its size. The other quantities are unchecked. No measured shift was compared for Sn. Measured with Ti alone, in other stacks: about +0.25 V for 1 nm of its oxide (Maeng et al., Applied Physics Letters 96, 082905, 2010).", "limits": "There is no silicon channel, gate metal or fixed charge, and the layer was put at the interface by hand. The potentials have no explicit long-range electrostatics. PET-MAD's energies favour large dipoles more than r²SCAN's do, so it probably exaggerates differences between layers. The slab's free faces can set its gap. The melt's height is fixed by an assumed volume for each oxide, which the added thickness mostly repeats.", "note": "This is one small glass. Its step scatters from glass to glass by 0.6 to 1.2 V, depending on the layer, so only the mean of many is a prediction. A state's shares are as the DFT code divides it among the atoms, and another division would give other shares.", "zero_of_the_shifts": "The blank only adds HfO₂ to HfO₂, which should shift nothing, yet its vacuum step lies 0.26 ± 0.05 V from that of the stack with no layer, for an unknown cause. So the zero of these shifts is unsure by about that much, and those from the blank were mostly more negative than the measured ones. This layer's mean shift is negative from the blank and positive from the stack with no layer, so the calculation doesn't show which way it moves a threshold.", "threshold_shift_of_all_cells_V": {"mean": -0.15, "standard_error": 0.065, "cells": 123, "mean_from_the_stack_with_no_layer": 0.126}, "r2SCAN": {"vacuum_step_hafnia_less_silica_eV": -1.584, "slab_gap_eV": 3.246, "highest_filled_state_shares": {"O": 0.95, "Si": 0.0, "Hf": 0.02, "Sn": 0.0, "Ti": 0.02}, "lowest_empty_state_shares": {"O": 0.25, "Si": 0.0, "Hf": 0.03, "Sn": 0.03, "Ti": 0.69}, "threshold_shift_V": 0.215, "largest_force_left_eV_per_angstrom": 0.087, "dopants": {"Sn": {"effective_coordination_number": 5.07, "oxygen_bond_angstrom": 2.05, "share_of_its_oxygens_on_Si": 0.1, "share_of_its_oxygens_on_Hf": 0.8}, "Ti": {"effective_coordination_number": 4.27, "oxygen_bond_angstrom": 1.87, "share_of_its_oxygens_on_Si": 0.23, "share_of_its_oxygens_on_Hf": 0.59}}, "Si_O_Si_bridges": 45, "oxygens_on_one_Si": 6, "O_O_bonds": 0}, "structure_from_the_learned_potentials": {"cell_angstrom": [10.5, 10.5, 29.0], "elements": "O O Si O O O O Si Si O O Si O O O Si O O Si Si Si O O Si O O O Si O O Si Si O O O O O Si Si O O O Si Si O O Si O O Si O O O O O O O O O Si O Si Si O O O O Si Si O O Si Hf O O O Hf Hf O O O Hf O Hf O Hf Hf O O Hf Hf O O O O Hf O O O O Hf Hf O Hf Hf O O O O O O O O O Hf Hf Hf Hf O O O O O Hf O O Hf O O O O Hf O O O Hf Hf O O O Hf O O O Sn O O O O O Ti O O O O O Ti Ti O O O Sn Ti Ti Ti O O O", "tags": "100010111010110001101101111100110011101101010001000101011110010100001000112212121111212222222122211212122112112211121222122111111112122211221221111111111111111111111111", "positions_angstrom": [[7.615, 9.312, 10.226], [0.514, 7.755, 8.072], [7.578, 5.099, 6.111], [5.448, 2.96, 7.465], [9.874, 0.294, 11.368], [6.96, 9.418, 5.894], [0.441, 9.474, 13.308], [8.464, 3.546, 11.589], [2.638, 0.553, 9.572], [1.35, 4.02, 5.526], [4.554, 0.243, 13.397], [0.034, 3.964, 6.511], [1.227, 1.346, 9.8], [3.11, 3.47, 18.193], [3.249, 5.728, 5.757], [6.077, 6.374, 8.364], [7.47, 6.648, 5.537], [9.79, 6.155, 9.697], [10.121, 1.291, 10.122], [3.808, 7.034, 6.521], [5.388, 3.742, 11.203], [9.505, 0.979, 14.038], [5.039, 7.69, 5.692], [8.636, 2.289, 14.435], [8.66, 7.383, 11.659], [5.12, 8.936, 9.719], [5.88, 0.54, 10.921], [5.114, 7.661, 10.741], [6.71, 7.757, 7.798], [0.316, 5.029, 7.702], [6.295, 10.1, 9.662], [4.579, 0.862, 11.898], [4.504, 6.445, 7.895], [2.979, 3.756, 7.598], [7.63, 6.572, 14.254], [8.121, 2.85, 13.005], [6.998, 3.694, 10.89], [4.164, 3.02, 8.422], [9.787, 6.323, 11.305], [9.443, 2.689, 10.59], [4.05, 3.232, 5.274], [1.959, 6.057, 9.529], [5.555, 2.891, 5.858], [9.652, 10.344, 12.913], [9.461, 0.794, 8.705], [3.743, 1.508, 8.83], [9.966, 0.881, 7.175], [4.754, 8.537, 15.272], [0.534, 10.145, 6.863], [2.902, 4.169, 6.006], [2.411, 9.718, 8.602], [5.972, 6.476, 9.987], [6.595, 4.036, 5.346], [5.133, 4.959, 12.251], [0.008, 2.388, 6.898], [7.994, 5.371, 16.586], [6.108, 8.069, 12.09], [3.593, 7.328, 11.195], [3.271, 0.293, 11.056], [0.559, 6.25, 8.713], [9.084, 4.483, 5.945], [7.68, 8.615, 11.681], [1.488, 8.949, 7.516], [4.613, 3.851, 9.755], [8.576, 0.774, 6.365], [6.12, 1.372, 5.683], [6.996, 5.216, 7.646], [7.029, 0.372, 6.62], [2.226, 6.376, 11.103], [2.605, 8.134, 6.63], [6.599, 0.377, 8.244], [6.583, 7.89, 6.173], [1.637, 1.944, 18.425], [0.289, 0.162, 18.252], [6.492, 5.533, 23.718], [1.574, 0.285, 21.912], [4.525, 3.521, 19.551], [2.684, 9.032, 22.194], [8.511, 3.256, 17.915], [9.35, 3.783, 21.714], [8.094, 5.514, 19.828], [1.538, 5.769, 18.233], [7.79, 0.318, 18.073], [9.558, 3.683, 19.639], [4.05, 2.035, 23.682], [1.519, 9.225, 17.534], [0.098, 0.281, 23.299], [4.104, 0.285, 21.718], [9.299, 2.034, 23.674], [2.687, 2.034, 22.203], [7.934, 5.532, 22.19], [9.297, 5.537, 23.67], [6.494, 9.028, 23.719], [2.968, 1.945, 20.114], [1.241, 2.033, 23.726], [5.349, 0.279, 23.303], [4.101, 3.782, 21.719], [4.584, 1.982, 16.073], [0.096, 5.486, 19.752], [6.82, 3.78, 21.911], [4.225, 7.286, 19.477], [5.348, 7.279, 23.296], [9.304, 4.905, 11.908], [5.348, 3.78, 23.304], [7.936, 2.031, 22.196], [1.871, 2.263, 16.349], [2.799, 5.793, 19.875], [1.571, 3.782, 21.913], [5.329, 5.45, 19.723], [3.006, 8.953, 20.101], [9.348, 7.281, 21.707], [6.82, 0.281, 21.909], [4.989, 6.168, 14.758], [0.507, 3.778, 18.011], [6.503, 1.838, 17.244], [0.096, 3.782, 23.302], [6.812, 8.995, 17.752], [2.684, 5.534, 22.196], [1.24, 5.535, 23.72], [9.352, 0.286, 21.711], [8.528, 9.068, 20.072], [4.098, 7.28, 21.712], [6.493, 2.029, 23.722], [4.177, 0.134, 19.619], [8.158, 2.094, 20.161], [2.992, 7.602, 17.693], [9.205, 0.471, 19.559], [5.43, 1.717, 19.203], [5.819, 3.76, 17.817], [0.678, 7.714, 18.707], [0.185, 2.033, 19.872], [0.096, 7.282, 23.294], [8.374, 7.591, 17.924], [1.567, 7.283, 21.902], [4.051, 9.03, 23.669], [7.934, 9.031, 22.188], [8.946, 7.118, 15.832], [2.886, 0.265, 18.076], [6.818, 7.282, 21.901], [1.242, 9.029, 23.719], [9.458, 7.219, 19.592], [9.3, 9.033, 23.664], [4.049, 5.535, 23.674], [2.533, 6.993, 14.442], [4.194, 0.02, 15.395], [4.7, 2.472, 11.956], [0.779, 6.948, 11.647], [5.64, 7.111, 17.772], [7.302, 8.458, 15.77], [10.21, 7.022, 14.246], [3.234, 3.335, 16.194], [7.461, 1.985, 15.499], [0.107, 8.565, 16.15], [2.402, 9.586, 15.676], [5.605, 10.433, 16.904], [8.181, 9.563, 12.89], [9.558, 4.209, 16.691], [3.66, 7.025, 15.869], [2.501, 5.15, 12.089], [5.502, 9.084, 19.374], [9.651, 3.375, 15.116], [6.77, 5.484, 18.216], [6.258, 7.585, 14.378], [3.747, 5.236, 13.445], [0.965, 8.206, 14.5], [3.366, 3.837, 14.378], [10.454, 5.876, 16.774], [2.948, 5.347, 16.596]]}, "structure_after_r2SCAN": {"cell_angstrom": [10.5, 10.5, 29.0], "elements": "O O Si O O O O Si Si O O Si O O O Si O O Si Si Si O O Si O O O Si O O Si Si O O O O O Si Si O O O Si Si O O Si O O Si O O O O O O O O O Si O Si Si O O O O Si Si O O Si Hf O O O Hf Hf O O O Hf O Hf O Hf Hf O O Hf Hf O O O O Hf O O O O Hf Hf O Hf Hf O O O O O O O O O Hf Hf Hf Hf O O O O O Hf O O Hf O O O O Hf O O O Hf Hf O O O Hf O O O Sn O O O O O Ti O O O O O Ti Ti O O O Sn Ti Ti Ti O O O", "tags": "100010111010110001101101111100110011101101010001000101011110010100001000112212121111212222222122211212122112112211121222122111111112122211221221111111111111111111111111", "positions_angstrom": [[7.639, 9.237, 10.132], [0.514, 7.755, 8.072], [7.578, 5.099, 6.111], [5.448, 2.96, 7.465], [9.91, 0.336, 11.292], [6.96, 9.418, 5.894], [0.476, 9.282, 13.042], [8.513, 3.511, 11.457], [2.651, 0.55, 9.554], [1.35, 4.02, 5.526], [4.616, 0.179, 13.296], [0.034, 3.964, 6.511], [1.264, 1.373, 9.745], [3.111, 3.282, 17.838], [3.249, 5.728, 5.757], [6.077, 6.374, 8.364], [7.47, 6.648, 5.537], [9.85, 6.08, 9.741], [10.171, 1.33, 10.062], [3.808, 7.034, 6.521], [5.455, 3.729, 11.124], [9.647, 0.815, 13.964], [5.039, 7.69, 5.692], [8.696, 2.103, 14.182], [8.737, 7.356, 11.589], [5.118, 8.908, 9.699], [5.934, 0.489, 10.88], [5.139, 7.634, 10.712], [6.71, 7.757, 7.798], [0.316, 5.029, 7.702], [6.316, 10.05, 9.623], [4.63, 0.839, 11.826], [4.504, 6.445, 7.895], [2.979, 3.756, 7.598], [7.658, 6.394, 13.942], [8.179, 2.592, 12.739], [7.051, 3.708, 10.771], [4.164, 3.02, 8.422], [9.857, 6.254, 11.352], [9.528, 2.761, 10.428], [4.05, 3.232, 5.274], [2.016, 6.099, 9.424], [5.555, 2.891, 5.858], [9.727, 10.247, 12.776], [9.461, 0.794, 8.705], [3.743, 1.508, 8.83], [9.966, 0.881, 7.175], [4.767, 8.373, 15.002], [0.534, 10.145, 6.863], [2.902, 4.169, 6.006], [2.411, 9.718, 8.602], [6.0, 6.455, 9.977], [6.595, 4.036, 5.346], [5.204, 4.955, 12.156], [0.008, 2.388, 6.898], [7.993, 5.142, 16.212], [6.165, 8.03, 12.032], [3.637, 7.272, 11.194], [3.297, 0.284, 11.025], [0.559, 6.25, 8.713], [9.084, 4.483, 5.945], [7.737, 8.562, 11.589], [1.488, 8.949, 7.516], [4.626, 3.877, 9.72], [8.576, 0.774, 6.365], [6.12, 1.372, 5.683], [6.996, 5.216, 7.646], [7.029, 0.372, 6.62], [2.299, 6.303, 10.999], [2.605, 8.134, 6.63], [6.599, 0.377, 8.244], [6.583, 7.89, 6.173], [1.674, 1.715, 18.03], [0.344, -0.061, 17.878], [6.497, 5.296, 23.3], [1.578, 0.048, 21.494], [4.541, 3.336, 19.175], [2.689, 8.794, 21.776], [8.52, 3.016, 17.533], [9.355, 3.546, 21.295], [8.116, 5.262, 19.44], [1.57, 5.51, 17.859], [7.869, 0.111, 17.681], [9.578, 3.441, 19.242], [4.055, 1.798, 23.264], [1.546, 8.983, 17.196], [0.102, 0.044, 22.881], [4.108, 0.048, 21.3], [9.303, 1.797, 23.255], [2.692, 1.797, 21.785], [7.939, 5.295, 21.772], [9.302, 5.3, 23.251], [6.498, 8.79, 23.3], [2.983, 1.688, 19.697], [1.246, 1.796, 23.308], [5.354, 0.042, 22.885], [4.105, 3.544, 21.301], [4.653, 1.786, 15.821], [0.125, 5.231, 19.375], [6.824, 3.543, 21.493], [4.252, 7.07, 19.115], [5.352, 7.042, 22.878], [9.322, 4.842, 11.925], [5.353, 3.543, 22.886], [7.941, 1.794, 21.778], [1.941, 2.035, 15.961], [2.832, 5.543, 19.496], [1.575, 3.545, 21.495], [5.372, 5.256, 19.358], [3.002, 8.76, 19.671], [9.352, 7.044, 21.289], [6.825, 0.044, 21.491], [5.053, 5.971, 14.608], [0.529, 3.539, 17.614], [6.556, 1.659, 16.946], [0.1, 3.545, 22.884], [6.895, 8.797, 17.509], [2.689, 5.297, 21.778], [1.245, 5.298, 23.302], [9.357, 0.049, 21.293], [8.504, 8.832, 19.62], [4.103, 7.043, 21.294], [6.498, 1.792, 23.304], [4.233, -0.082, 19.194], [8.185, 1.848, 19.745], [3.019, 7.38, 17.367], [9.256, 0.243, 19.166], [5.467, 1.538, 18.884], [5.846, 3.578, 17.469], [0.7, 7.469, 18.343], [0.219, 1.809, 19.479], [0.1, 7.045, 22.876], [8.365, 7.29, 17.581], [1.572, 7.046, 21.484], [4.055, 8.793, 23.25], [7.939, 8.794, 21.77], [8.962, 6.9, 15.495], [2.951, 0.046, 17.63], [6.823, 7.044, 21.483], [1.247, 8.792, 23.3], [9.497, 6.954, 19.208], [9.304, 8.796, 23.246], [4.053, 5.298, 23.256], [2.614, 6.77, 14.116], [4.184, -0.166, 15.224], [4.796, 2.444, 11.87], [0.884, 6.862, 11.622], [5.638, 6.916, 17.406], [7.334, 8.269, 15.498], [10.236, 6.759, 13.915], [3.29, 3.131, 15.849], [7.499, 1.81, 15.208], [0.151, 8.305, 15.799], [2.414, 9.325, 15.348], [5.6, 10.219, 16.726], [8.236, 9.533, 12.771], [9.571, 4.008, 16.34], [3.719, 6.863, 15.601], [2.572, 4.974, 11.84], [5.545, 8.831, 19.093], [9.706, 3.255, 14.747], [6.793, 5.305, 17.838], [6.279, 7.397, 14.149], [3.733, 5.105, 13.261], [1.006, 7.946, 14.15], [3.409, 3.606, 14.056], [10.45, 5.669, 16.453], [2.949, 5.142, 16.242]]}, "run_times": ["melt and quench of 2 cells with the learned potential PET-MAD, 64 runs (168 atoms): 2,200 to 5,316 s each on 4 vCPUs (AMD EPYC, Intel Xeon).", "r²SCAN relaxation, 128 runs (168 atoms): 105 to 1,274 s each on 16 vCPUs (AMD EPYC, Intel Xeon).", "HSE06 single point, 4 runs (168 atoms): 670 to 1,073 s each on 16 vCPUs (AMD EPYC, Intel Xeon)."]}